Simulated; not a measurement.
{"formula": "Rb2NaPuOF5", "space_group": "I4mm", "property": "magnetic ground state among collinear orders", "method": {"name": "r²SCAN", "program": "dft", "known_error": "On compounds of Ce, Yb and the actinides in our tests, it told rightly whether a magnet has a net moment or is an antiferromagnet in 29 of 41, and gave moments to 30 of 43 that have no magnetic order."}, "notes": ["The moments are spins alone, and a site's is that within a sphere whose radius is about 0.4 of its atom's shortest bond.", "The values with spin–orbit coupling rest on a further run, with no atom moved and the spins started along c. All the others leave it out. A small change in an actinide's spin doesn't show that the coupling matters little.", "A partly filled 5f shell has several states in r²SCAN, and a calculation can end in one that is up to 0.1 eV per atom above the lowest, with another gap and another ranking of the magnetic orders.", "The moments on plutonium are the spins alone, without the orbital moment, which opposes the spin and is usually as large or larger. The real moments on plutonium, and their order, may be quite different, or they may vanish.", "r²SCAN puts the filled 5f levels of plutonium too high and the empty ones too low, so the real gap may be much wider than r²SCAN's, as it was by 1.5 to 2 eV in our tests of three dioxides.", "With spin–orbit coupling a gap in r²SCAN is usually too narrow, so it needn't be nearer the real one than the gap without."], "caution": "Some of these results are doubtful; see the notes after them.", "structure": {"cell": {"a": 6.358, "c": 8.819}, "sites": [["Rb", "4b", 0, 0.5, 0], ["Na", "2a", 0, 0, 0.2404], ["Pu", "2a", 0, 0, 0.7583], ["O", "2a", 0, 0, 0.9773], ["F", "2a", 0, 0, 0.5053], ["F", "8c", 0.2509, 0.2509, 0.2473]], "relaxed_in": "r²SCAN", "starting_structure": "a calculated one from the Open Quantum Materials Database"}, "values": {"magnetic_order": "ferromagnetic", "kind_of_order_is_decided_in_this_method": false, "net_moment_μB_per_formula_unit": 4.0, "magnetisation_T": 0.26, "site_moments_μB": {"Pu": 3.27, "O": -0.1}, "with_spin_orbit": {"sizes_of_spin_moments_μB": {"Pu": 3.13}, "net_spin_moment_μB_per_formula_unit": 3.87}, "without_it_on_the_same_k_points": {"sizes_of_spin_moments_μB": {"Pu": 3.27}, "net_spin_moment_μB_per_formula_unit": 4.0}, "list_of_orders_from_another_structure_or_filling": [{"order": "spins opposed in half of the Pu–Pu pairs at 6.28 Å and half at 6.35 Å", "energy_meV_per_magnetic_atom": -114}, {"order": "spins opposed in all of the Pu–Pu pairs at 6.28 Å and none at 6.35 Å", "energy_meV_per_magnetic_atom": -0.1}, {"order": "parallel spins", "energy_meV_per_magnetic_atom": 0}, {"order": "spins opposed in half of the Pu–Pu pairs at 6.28 Å and all at 6.35 Å", "energy_meV_per_magnetic_atom": 0.1}]}, "ground_state": {"method": "r²SCAN", "program": "dft", "energy_above_hull_meV_per_atom": 62}, "notes_on_the_results": {"notes": ["By their coarse meshes of k-points, the list's energies can be several meV off.", "The magnetic order is undecided, since the lowest states are too close to rank with confidence. One of them has opposed spins and no net moment, and the values are for another.", "This is the lowest state found from four collinear starts. The list's distances and energies, per Pu, are from rougher runs with fewer k-points, on the structure to which parallel spins first relaxed. With the two compared states relaxed and with the full k-points, the best other state lies 0.1 meV per Pu higher.", "Parallel spins gain 143 meV per Pu by a distortion that changes the crystal's symmetry, to which an opposed order led, and the comparison allows for that. Much of that gain may come from another filling of the f orbitals, and not from the atoms' moves.", "A distortion to a lower symmetry strains the crystal by up to 1.4% and shifts atoms by up to 0.07 Å, which is averaged out in the structure that is given.", "The list is from before parallel spins gained 143 meV per Pu, so its differences hold much of that gain, and aren't couplings of the spins.", "A run with spin–orbit coupling can settle in several states, so it was started both afresh and from the saved density of a run without the coupling. The start from the density gives the values with the coupling, since it ended 80 meV per Pu atom below the fresh start, which had a gap of 1.34 eV. These starts can't rule out a still lower state. Each run that read the density was on the DFT code, and its time includes a repeat of the run that saved it."]}}